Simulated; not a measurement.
{"formula": "ThRe4Si2", "space_group": "Pnnm", "property": "electric field gradients and quadrupole couplings", "method": {"name": "r²SCAN", "program": "dft", "known_error": "In our tests on 74 crystals, 83 quadrupole couplings of various elements lay typically 10% from the measured ones, and within 25% four times in five, though small ones can be far off."}, "notes": ["The gradients are for atoms at rest. Vzz is the tensor's principal value of largest size. A coupling is the size of eQVzz/h, for the isotope's tabulated quadrupole moment Q (Stone, IAEA, INDC(NDS)-0833, 2021). A site's number counts its element's sites in the structure's order. The gradients are calculated with harder PAW data than usual, which can change the gradients at elements other than Re by about a tenth.", "Spin–orbit coupling is left out, which can move the gradients at and beside Th and Re. In our tests it moved some heavy elements' by next to nothing, and Bi's in Bi₂Se₃ by over half."], "caution": "Some of these results are doubtful; see the notes after them.", "structure": {"cell": {"a": 7.202, "b": 15.64, "c": 4.167}, "sites": [["Th", "4g", 0.0885, 0.1174, 0], ["Re", "4g", 0.0683, 0.5802, 0], ["Re", "4g", 0.2384, 0.3205, 0], ["Re", "4g", 0.359, 0.9485, 0], ["Re", "4g", 0.5003, 0.2063, 0], ["Si", "4g", 0.193, 0.7267, 0], ["Si", "4g", 0.3253, 0.474, 0]], "relaxed_in": "r²SCAN", "starting_structure": "a measured one from the Crystallography Open Database"}, "values": {"sites": {"Th": {"Vzz_1e21_V_per_m2": -11.2, "asymmetry": 0.77, "isotope": "229Th", "quadrupole_coupling_size_MHz": 843, "highest_NQR_line_MHz": 232}, "Re1": {"Vzz_1e21_V_per_m2": -8.73, "asymmetry": 0.24, "Vzz_axis": "along b", "isotope": "187Re", "quadrupole_coupling_size_MHz": 410, "highest_NQR_line_MHz": 122}, "Re2": {"Vzz_1e21_V_per_m2": -14.7, "asymmetry": 0.68, "Vzz_axis": "towards a neighbouring Re", "isotope": "187Re", "quadrupole_coupling_size_MHz": 692, "highest_NQR_line_MHz": 193}, "Re3": {"Vzz_1e21_V_per_m2": 6.85, "asymmetry": 0.04, "Vzz_axis": "at 87° to its shortest bond (to Si)", "isotope": "187Re", "quadrupole_coupling_size_MHz": 321, "highest_NQR_line_MHz": 96.4}, "Re4": {"Vzz_1e21_V_per_m2": -10.9, "asymmetry": 0.47, "Vzz_axis": "towards a neighbouring Re", "isotope": "187Re", "quadrupole_coupling_size_MHz": 509, "highest_NQR_line_MHz": 147}, "Si1": {"Vzz_1e21_V_per_m2": 2.27, "asymmetry": 0.35}, "Si2": {"Vzz_1e21_V_per_m2": 2.9, "asymmetry": 0.04}}}, "ground_state": {"method": "r²SCAN", "program": "dft", "energy_above_hull_meV_per_atom": 0, "magnetic_order": "none"}, "notes_on_the_results": {"notes": ["By Löwdin's projections, Re1's d orbitals hold 6.06 electrons, and dxy + dx²−y² − (dxz + dyz)/2 − dz² is −0.02, with z along the axis of Vzz; Re2's d orbitals hold 6.04 electrons, and dxy + dx²−y² − (dxz + dyz)/2 − dz² is +0.18, with z along the axis of Vzz; Re4's d orbitals hold 6.02 electrons, and dxy + dx²−y² − (dxz + dyz)/2 − dz² is +0.18, with z along the axis of Vzz. These counts move charge from anions to cations, so they compare only between sites with like neighbours, and to about 0.03 electron. A positive imbalance makes Vzz more positive, but uneven p orbitals, which aren't counted, often outweigh it.", "At Th, Si1 and Si2, a coarser mesh of k-points may change the gradient by up to a quarter, or by 0.04 × 10²¹ V/m² where it is small."]}, "run_times": {"this_property": ["r²SCAN single point with electric field gradients, 2 runs (28 atoms, 800 eV cutoff): 60 s (112 k-points) and 2.5 min (252 k-points) on 16 vCPUs (AMD EPYC).", "r²SCAN single point (28 atoms, 216 k-points): 57 s on 16 vCPUs (Intel Xeon).", "Together these used 71 vCPU-minutes."]}}